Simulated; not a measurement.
{"formula": "V6GeAs", "space_group": "Pm-3", "property": "orbital make-up of the electronic states", "method": {"name": "r²SCAN, with Löwdin's projections of the states", "program": "our DFT code", "known_error": "In our tests on 61 crystals, our DFT code and VASP agreed within 0.05 eV on a centre and 1 point on a share nine times in ten, but another choice of orbitals often changes a share by 10 to 60% of itself, and typically moves a centre by 0.1 eV, or by 0.3 for an early metal's d and 0.7 for a metal's p."}, "notes": ["Our DFT code projects the states on free atoms' orbitals, made orthogonal by Löwdin's method, and our own script averages over energy, so counts and shares are approximate.", "A shell's centre is the mean energy of the middle 80% of its filled states, over all its element's atoms, and its marks are the means around their 10% and 90% points. Its count includes its share of the bonds, so a formally empty shell has one too.", "Energies are from the Fermi level, and states are counted down to −17 eV. A shell may have gaps between its marks, so its centre is a mean and needn't be a level. Weight in a distant band can pull a mark far out, and the centre too.", "Densities of states are of both spins, and are converged to about 5%, except beside narrow peaks and in dips. Those at the Fermi level are averaged over about 0.1 eV, so beside a steep edge they take in its tail.", "The rest of the states lies in shells that aren't named, such as most elements' outer s, or in no orbital, as between the atoms. Most metals' empty p shells aren't projected on, so their neighbours' counts and shares take in part of that weight."], "structure": {"cell": {"a": 4.721}, "sites": [["V", "6f", 0.2523, 0, 0.5], ["Ge", "1a", 0, 0, 0], ["As", "1b", 0.5, 0.5, 0.5]], "relaxed_in": "r²SCAN", "starting_structure": "a calculated one, made by putting other elements into a structure from the Materials Project or the Crystallography Open Database and relaxing it with the learned potential PET-OMat"}, "values": {"filled_shells": {"V 3d": {"electrons_per_atom": 4.1, "centre_eV": -1.47, "lower_mark_eV": -4.1, "upper_mark_eV": -0.2}, "Ge 4s": {"electrons_per_atom": 1.3, "centre_eV": -9.71, "lower_mark_eV": -10.0, "upper_mark_eV": -7.3}, "Ge 4p": {"electrons_per_atom": 3.3, "centre_eV": -3.57, "lower_mark_eV": -5.5, "upper_mark_eV": -1.5}, "As 4s": {"electrons_per_atom": 1.5, "centre_eV": -12.49, "lower_mark_eV": -12.8, "upper_mark_eV": -10.0}, "As 4p": {"electrons_per_atom": 3.8, "centre_eV": -4.79, "lower_mark_eV": -5.9, "upper_mark_eV": -2.4}}, "states_at_the_fermi_level_per_eV_per_atom": 0.98, "mean_states_per_eV_per_atom_in_ranges_from_the_fermi_level": {"−1.5 to 0 eV": 1.19, "−0.3 to 0 eV": 1.67, "0 to 0.3 eV": 0.48, "0 to 1.5 eV": 0.56}, "shares_at_the_fermi_level_percent": {"V 3d": 91, "Ge 4p": 1, "As 4p": 1, "the rest": 7}, "states_at_the_fermi_level_per_eV_per_atom_of_its_element": {"V 3d": 1.19, "Ge 4s": 0.009, "Ge 4p": 0.11, "As 4s": 0.007, "As 4p": 0.06}}, "ground_state": {"method": "r²SCAN", "program": "our DFT code", "energy_above_hull_meV_per_atom": 0, "magnetic_order": "none"}, "notes_on_the_results": {"notes": ["Within 1.5 eV of the Fermi level the density of states, per eV and atom and averaged over about 0.1 eV, is highest (1.68) at −0.15 eV. It stays above half of that from −0.83 to +0.03 eV. Within 1.5 eV of the Fermi level it is lowest (0.32) at +0.30 eV."]}, "run_times": {"this_property": ["Our DFT code, r²SCAN single point with density of states (8 atoms, 8×8×8 k-mesh, 14×14×14 k-mesh for the density of states): 35 s on 4 vCPUs (AMD EPYC)."]}}